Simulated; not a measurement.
{"formula": "Y6Mg5Zn", "space_group": "Cmmm", "property": "orbital make-up of the electronic states", "method": {"name": "r²SCAN, with Löwdin's projections of the states", "program": "our DFT code", "known_error": "In our tests on 61 crystals, our DFT code and VASP agreed within 0.05 eV on a centre and 1 point on a share nine times in ten, but another choice of orbitals often changes a share by 10 to 60% of itself, and typically moves a centre by 0.1 eV, or by 0.3 for an early metal's d and 0.7 for a metal's p."}, "notes": ["Our DFT code projects the states on free atoms' orbitals, made orthogonal by Löwdin's method, and our own script averages over energy, so counts and shares are approximate.", "A shell's centre is the mean energy of the middle 80% of its filled states, over all its element's atoms, and its marks are the means around their 10% and 90% points. Its count includes its share of the bonds, so a formally empty shell has one too.", "In our tests against measurement (in arXiv:1505.05245 and arXiv:2007.11150), r²SCAN put the d states of Zn and Cd 1.6 to 3.2 eV too high.", "Energies are from the Fermi level, and states are counted down to −17 eV. A shell may have gaps between its marks, so its centre is a mean and needn't be a level. Weight in a distant band can pull a mark far out, and the centre too.", "Densities of states are of both spins, and are converged to about 5%, except beside narrow peaks and in dips. Those at the Fermi level are averaged over about 0.1 eV, so beside a steep edge they take in its tail.", "The rest of the states lies in shells that aren't named, such as most elements' outer s, or in no orbital, as between the atoms. Most metals' empty p shells aren't projected on, so their neighbours' counts and shares take in part of that weight.", "The d shell of Y is wide enough to take in part of the neighbours' states, so its weight in the filled states and at the Fermi level can be too high."], "values": {"filled_shells": {"Y 4d": {"electrons_per_atom": 2.5, "centre_eV": -1.15, "lower_mark_eV": -3.0, "upper_mark_eV": -0.1}, "Zn 3d": {"electrons_per_atom": 9.9, "centre_eV": -6.9, "lower_mark_eV": -6.9, "upper_mark_eV": -6.9}}, "states_at_the_fermi_level_per_eV_per_atom": 1.11, "mean_states_per_eV_per_atom_in_ranges_from_the_fermi_level": {"−1.5 to 0 eV": 0.83, "−0.3 to 0 eV": 1.14, "0 to 0.3 eV": 0.91, "0 to 1.5 eV": 0.77}, "shares_at_the_fermi_level_percent": {"Y 4d": 78, "the rest": 22}, "states_at_the_fermi_level_per_eV_per_atom_of_its_element": {"Y 4d": 1.73, "Zn 3d": 0.029}}, "structure": {"cell": {"a": 5.324, "b": 16.002, "c": 7.56}, "sites": [["Y", "4k", 0, 0, 0.262], ["Y", "8n", 0, 0.3395, 0.2565], ["Mg", "2b", 0.5, 0, 0], ["Mg", "4i", 0, 0.1693, 0], ["Mg", "4j", 0, 0.1734, 0.5], ["Zn", "2c", 0.5, 0, 0.5]], "relaxed_in": "r²SCAN", "starting_structure": "a calculated one from the Alexandria database"}, "ground_state": {"method": "r²SCAN", "program": "our DFT code", "energy_above_hull_meV_per_atom": 14, "magnetic_order": "none"}, "notes_on_the_results": {"notes": ["Within 1.5 eV of the Fermi level the density of states, per eV and atom and averaged over about 0.1 eV, is highest (1.19) at −0.15 eV. It stays above half of that from −1.33 to +0.53 eV. Within 1.5 eV of the Fermi level it is lowest (0.44) at the lower end of that range."]}, "run_times": {"this_property": ["Our DFT code, r²SCAN single point with density of states (12 atoms, 245 k-points, 1,521-point k-mesh for the density of states): 39 s on 16 vCPUs (AMD EPYC)."]}}